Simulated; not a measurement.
{"title": "On bare wurtzite ZnO(10-10), one Zn atom takes 2 Cl and then 1 NMe₃", "sort": "ligand addition", "process": "A model of a step in thermal atomic layer etching. Materials and reagents are varied systematically, so this pair needn't be a known or workable etch.", "surface": "bare wurtzite ZnO(10-10). The reacting atom is one of the top Zn atoms, chosen for its low coordination. It starts with 3 O as neighbours.", "notation": "Each energy is that of its equation's right side less the left, so it's negative where energy is released. What isn't in square brackets is a gas. NMe₃ is trimethylamine.", "series": [{"series": "On oxides, a metal atom takes 2 Cl and then 1 NMe₃", "what_changes": "the surface", "here": "bare wurtzite ZnO(10-10)"}, {"series": "On bare wurtzite ZnO(10-10), one Zn atom takes 2 Cl and then 1 of a neutral base", "what_changes": "the ligand", "here": "NMe₃"}, {"series": "On bare wurtzite ZnO(10-10), one Zn atom takes 2 Cl and then one NMe₃ after another", "what_changes": "their number", "here": 1}], "method": {"slab": "The slab was cut from the bulk crystal, with 4 bilayers, of which the lowest 2 are held. Its back is bare and relaxed. For this record DFT relaxed all but the 64 held atoms of the slab's 128 (Zn₆₄O₆₄), in a periodic cell of 12.23 by 12.23 Å at 116° (1.34 nm²) that is 30 Å high.", "dft": "Plane-wave PAW DFT in our DFT code, with a cutoff of 570 eV (around which the plane waves fade out), the Γ point alone, Gaussian smearing of 0.02 eV and a dipole correction. Each gas is one molecule in a box, at the same cutoff. Structures were converged on r²SCAN+rVV10's own forces, to 0.03 eV/Å unless a doubt says otherwise, by our optimiser, in which a learned potential only chooses the next point. Each energy is then a single point with a search for lower electronic states, magnetic ones included. The values in HSE06-D3(BJ), rev-vdW-DF2, RPBE and ωB97M-V are such single points on r²SCAN+rVV10's structures, and not those methods' own minima or saddles. RPBE has no dispersion term, so can put a state that dispersion binds, as it does a large adsorbed molecule, far too high.", "search": "Each changed surface was searched with the potential PET-MAD-S 1.6, learned from r²SCAN without spin, with D3(BJ) added, in 480 to 720 relaxations from random starts, short hot dynamics, ligands placed anew, hops of anions and hops of protons. Only forms in which every ligand is whole and bonded to the reacting atom, and no other metal atom has moved by over 1.6 Å, were counted. Those counts include a deeper search, from new starts and with more moves of anions, for the surface with 2 Cl on its Zn atom and 2 H on its O atoms, the surface with 2 Cl and 1 NMe₃ on its Zn atom and 2 H on its O atoms and the surface without its Zn atom and with 2 H in its place. Some of its starts had the Cl and OH where other ligands' searches had put them. The vacancy was also searched without the limit on moves, which gained 0.1 eV at most. Molecules' shapes and spins were searched with the learned potential OrbMol-v2. DFT relaxed the lowest one or few of each, and its own lowest is given. A lower form may exist.", "crystal": "The bulk crystal is ZnO in the space group P6_3mc, relaxed in r²SCAN+rVV10, with a 7×7×4 mesh of k-points."}, "known_errors": ["This sort of step hasn't been checked against measurements on surfaces.", "A search with twice the effort and another seed led DFT to a form of one of the changed surfaces over 0.1 eV lower in 11 of 46 repeated cases (by up to 1.33 eV). Those repeats were made without any deeper search. On halides, slabs with 1.5 to 2.1 times the atoms changed 12 cases' energies by 0.076 eV on average (2.1% of their mean size), and by at most 0.22. VASP, on the same structures and where it found the same total moments, changed 26 cases' energies by 0.035 eV on average (1.3% of their mean size), and by at most 0.18. A finer k-mesh changed 24 cases' energies by 0.007 eV on average (0.2% of their mean size), and by at most 0.08.", "With two or more ligands on the atom, one search alone can miss a far lower form. ", "Molecules and crystals passed our check of the changes between like cases, against measured or tabulated enthalpies, which include the vibrations that these energies lack. r²SCAN+rVV10's mean errors, with their shares of the enthalpies' mean size, were 0.17 eV (5%) for 19 sublimations of halides, 0.10 eV (9%) for 13 gaseous dimers and adducts, 0.31 eV (33%) for 9 gas reactions that each exchange two to four F for Cl (half of it from InF₃ alone) and 0.33 eV (35%) for 4 reactions that form gaseous acetylacetonates. In the first two groups its values mostly lie above the enthalpies. On r²SCAN+rVV10's structures the four shares were 4, 8, 50 and 52% in HSE06-D3(BJ); 11, 10, 39 and 46% in rev-vdW-DF2; 43, 42, 41 and 53% in RPBE; 4, 5, 35 and 24% in ωB97M-V.", "Energies are electronic ones, extrapolated to no smearing, with no zero-point, thermal or entropy terms and no spin–orbit coupling. They hold for this slab and coverage, and the slab's size wasn't varied for this case.", "These are differences between minima. No barrier was calculated, nor any decomposition of the ligands, and each gas is the one written molecule, though some would condense or form larger ones."], "values": [{"quantity": "energy to take up the last ligand", "definition": "[the surface with 2 Cl on its Zn atom and 2 H on its O atoms] + NMe₃ → [the surface with 2 Cl and 1 NMe₃ on its Zn atom and 2 H on its O atoms]", "eV": {"r²SCAN+rVV10": -1.25, "HSE06-D3(BJ)": -1.2, "rev-vdW-DF2": -1.14, "RPBE": -0.47, "ωB97M-V": -1.27}, "agreement": "The 4 methods with dispersion agree on the sign, and span 0.13 eV, or 10% of r²SCAN+rVV10's value. RPBE, without dispersion, has the same sign as r²SCAN+rVV10."}, {"quantity": "energy for the atom to leave with its ligands", "definition": "[the surface with 2 Cl and 1 NMe₃ on its Zn atom and 2 H on its O atoms] → [the surface without its Zn atom and with 2 H in its place] + ZnCl₂(NMe₃)", "eV": {"r²SCAN+rVV10": 3.21, "HSE06-D3(BJ)": 3.22, "rev-vdW-DF2": 2.7, "RPBE": 1.33, "ωB97M-V": 3.23}, "agreement": "The 4 methods with dispersion agree on the sign, and span 0.53 eV, or 17% of r²SCAN+rVV10's value. RPBE, without dispersion, has the same sign as r²SCAN+rVV10."}, {"quantity": "energy of the whole removal from this site", "definition": "[the starting surface] + 2 HCl + NMe₃ → [the surface without its Zn atom and with 2 H in its place] + ZnCl₂(NMe₃)", "eV": {"r²SCAN+rVV10": -2.28, "HSE06-D3(BJ)": -2.24, "rev-vdW-DF2": -2.21, "RPBE": -2.19, "ωB97M-V": -2.35}, "agreement": "The 4 methods with dispersion agree on the sign, and span 0.14 eV, or 6% of r²SCAN+rVV10's value. RPBE, without dispersion, has the same sign as r²SCAN+rVV10."}, {"quantity": "energy of the whole removal from the bulk crystal", "definition": "[one Zn atom's share of the bulk crystal] + 2 HCl + NMe₃ → ZnCl₂(NMe₃) + H₂O", "eV": {"r²SCAN+rVV10": -1.04, "HSE06-D3(BJ)": -1.09, "rev-vdW-DF2": -1.1, "RPBE": -1.44, "ωB97M-V": -1.09}, "agreement": "The 4 methods with dispersion agree on the sign, and span 0.06 eV, or 6% of r²SCAN+rVV10's value. RPBE, without dispersion, has the same sign as r²SCAN+rVV10."}], "notes": ["With 2 Cl, a ligand is mainly bonded to a neighbouring Zn atom.", "In the search for the surface with 2 Cl and 1 NMe₃ on its Zn atom and 2 H on its O atoms, the learned potential met a form 0.53 eV below its own lowest, in which a ligand was no longer bonded to the reacting atom, and which DFT didn't calculate. That form was passed over, so the state may be metastable.", "With 2 Cl and 1 NMe₃, the Zn atom has moved 5.6 Å from its site, and is already partly removed."], "states": {"about": "All of these are r²SCAN+rVV10's, unless a key names another method. An atom's number is its place in the cell, and a bonded neighbour is any atom within about 1.3 times the sum of the covalent radii. A slab's gap and edges are those of the whole thin slab at its k-points, surface states and underside included, so they aren't the material's own. Where a molecule has no bound empty level, its LUMO is a state of its box. The dipole is the whole cell's, and is positive where its positive end is on top. Numbers differ from state to state. Positions are those of the reacting atom, its ligands and their bonded neighbours, or of the atoms around a vacancy, with the vacuum along +z.", "each": [{"state": "the starting surface", "formula": "Zn₆₄O₆₄", "bonded_neighbours_Å": {"Zn115": "O123 1.84, O107 1.91, O110 1.91"}, "bonds_that_tie_it_to_the_surface_Å": {"Zn115": [1.84, 1.91, 1.91]}, "bader_charges_e": {"Zn115": 1.25}, "gap_eV": {"r²SCAN+rVV10": 1.26, "HSE06-D3(BJ)": 2.55}, "band_edges_from_the_vacuum_eV": {"r²SCAN+rVV10": {"highest_filled": -5.91, "lowest_empty": -4.65}, "HSE06-D3(BJ)": {"highest_filled": -6.72, "lowest_empty": -4.17}}, "dipole_e_Å": -0.02, "positions_Å": "O107 -3.77 9.94 14.35; O110 -5.47 7.20 14.35; Zn115 -3.92 8.13 14.97; O123 -2.39 7.18 15.32"}, {"state": "the surface with 2 Cl on its Zn atom and 2 H on its O atoms", "formula": "Zn₆₄H₂O₆₄Cl₂", "other_starts_relaxed_by_dft_lie_higher_by_eV": [0.0, 0.19, 0.19], "bonded_neighbours_Å": {"Zn115": "O110 1.98, O107 2.01, O123 2.13, Cl131 2.35, Cl129 2.73", "H130": "O123 0.97", "H132": "O126 0.97"}, "bonds_that_tie_it_to_the_surface_Å": {"Zn115": [1.98, 2.01, 2.13]}, "ligands'_bonds_to_metal_atoms_Å": ["Cl: Cl129–Zn115 2.73, Cl129–Zn118 2.23", "Cl: Cl131–Zn115 2.35, Cl131–Zn116 2.36"], "rise_from_its_starting_place_Å": 0.56, "bader_charges_e": {"Zn115": 1.3, "Cl129": -0.65, "Cl131": -0.62, "sum over the ligands": -1.27}, "gap_eV": {"r²SCAN+rVV10": 1.3, "HSE06-D3(BJ)": 2.59}, "dipole_e_Å": -0.31}, {"state": "the surface with 2 Cl and 1 NMe₃ on its Zn atom and 2 H on its O atoms", "formula": "Zn₆₄C₃H₁₁NO₆₄Cl₂", "other_starts_relaxed_by_dft_lie_higher_by_eV": [0.09, 0.09, 0.65, 0.79, 0.9, 0.94], "bonded_neighbours_Å": {"Zn115": "O125 2.06, O126 2.11, N133 2.13, Cl131 2.40, Cl130 2.47", "H129": "O123 0.97", "H132": "O128 0.96"}, "bonds_that_tie_it_to_the_surface_Å": {"Zn115": [2.06, 2.11]}, "ligands'_bonds_to_metal_atoms_Å": ["Cl: Cl130–Zn115 2.47, Cl130–Zn120 2.28", "Cl: Cl131–Zn115 2.40, Cl131–Zn117 2.35", "NMe₃: N133–Zn115 2.13"], "rise_from_its_starting_place_Å": 1.84, "bader_charges_e": {"Zn115": 1.25, "Cl130": -0.66, "Cl131": -0.66, "N133": -1.05, "sum over the ligands": -1.19}, "gap_eV": {"r²SCAN+rVV10": 1.3, "HSE06-D3(BJ)": 2.59}, "band_edges_from_the_vacuum_eV": {"r²SCAN+rVV10": {"highest_filled": -5.11, "lowest_empty": -3.81}, "HSE06-D3(BJ)": {"highest_filled": -5.96, "lowest_empty": -3.36}}, "dipole_e_Å": 0.58, "positions_Å": "Zn115 -4.78 2.88 16.81; Zn117 -7.41 2.74 15.29; Zn120 -3.12 0.08 15.29; O123 -2.51 7.19 15.28; O125 -5.67 1.82 15.29; O126 -4.18 4.28 15.35; O128 -1.43 -1.01 15.31; H129 -3.33 7.71 15.18; Cl130 -3.54 0.83 17.40; Cl131 -7.01 3.49 17.48; H132 -1.16 -1.15 16.22; N133 -3.77 4.00 18.32; C134 -4.22 5.40 18.29; C135 -2.31 3.97 18.08; C136 -4.06 3.42 19.64; H137 -3.95 5.85 17.34; H138 -3.74 5.96 19.10; H139 -5.30 5.44 18.42; H140 -1.79 4.55 18.84; H141 -1.95 2.94 18.10; H142 -2.11 4.41 17.10; H143 -3.71 2.39 19.67; H144 -3.57 4.00 20.43; H145 -5.14 3.44 19.80"}, {"state": "NMe₃", "formula": "C₃H₉N", "bader_charges_e": {"N1": -1.03}}, {"state": "the surface without its Zn atom and with 2 H in its place", "formula": "Zn₆₃H₂O₆₄", "other_starts_relaxed_by_dft_lie_higher_by_eV": [0.09, 0.2], "bonded_neighbours_Å": {"H128": "O122 0.96", "H129": "O110 0.98", "O107": "Zn115 1.88, Zn104 1.93, Zn83 1.93", "O110": "H129 0.98, Zn117 1.96, Zn103 2.04, Zn86 2.06", "O122": "H128 0.96, Zn102 1.93, Zn99 1.94"}, "gap_eV": {"r²SCAN+rVV10": 1.29, "HSE06-D3(BJ)": 2.58}, "dipole_e_Å": 0.09, "positions_Å": "O107 -3.80 9.80 14.37; O110 -5.43 7.28 14.33; O122 -2.07 6.98 15.39; H128 -2.56 7.30 16.15; H129 -4.73 7.89 14.66"}, {"state": "ZnCl₂(NMe₃)", "formula": "ZnC₃H₉NCl₂", "bonded_neighbours_Å": {"Zn1": "N4 2.09, Cl3 2.12, Cl2 2.13"}, "bader_charges_e": {"Zn1": 1.12, "Cl2": -0.64, "Cl3": -0.63, "N4": -1.07}, "homo_lumo_gap_eV": {"r²SCAN+rVV10": 5.87, "HSE06-D3(BJ)": 6.62}, "positions_Å": "Zn1 7.28 8.29 9.08; Cl2 7.53 6.36 9.93; Cl3 6.02 10.00 9.11; N4 8.88 8.57 7.76; C5 8.83 7.50 6.76; C6 8.82 9.89 7.10; C7 10.12 8.46 8.55; H8 7.91 7.58 6.18; H9 8.85 6.53 7.26; H10 9.69 7.57 6.08; H11 7.89 9.97 6.54; H12 9.67 10.01 6.43; H13 8.83 10.67 7.86; H14 10.16 9.25 9.29; H15 11.00 8.55 7.89; H16 10.14 7.49 9.05"}, {"state": "HCl", "formula": "HCl", "bonded_neighbours_Å": {"H1": "Cl2 1.28"}, "bader_charges_e": {"H1": 0.29, "Cl2": -0.29}}, {"state": "H₂O", "formula": "H₂O", "bonded_neighbours_Å": {"H1": "O2 0.96"}, "bader_charges_e": {"H1": 0.57, "O2": -1.14}}]}, "run_times": ["r²SCAN+rVV10 relaxation in our DFT code, with the learned potential PET-MAD choosing the steps, 18 runs (128 to 145 atoms): 30 to 197 s each on 16 vCPUs (AMD EPYC, Intel Xeon).", "r²SCAN+rVV10 single point in our DFT code, with a search for lower electronic states, 18 runs (128 to 145 atoms): 63 to 193 s each on 16 vCPUs (AMD EPYC, Intel Xeon).", "search for low forms with the learned potential PET-MAD and D3(BJ), 19 runs (129 to 156 atoms): 736 to 4,590 s each on 16 vCPUs (AMD EPYC, Intel Xeon).", "search for low forms with the learned potential PET-MAD and D3(BJ), 3 runs (128 to 129 atoms): 1,437 to 2,413 s each on 32 vCPUs (AMD EPYC).", "rev-vdW-DF2 single point in our DFT code, with a search for lower electronic states, 5 runs (128 to 145 atoms): 40 to 130 s each on 16 vCPUs (AMD EPYC, Intel Xeon).", "RPBE single point in our DFT code, with a search for lower electronic states, 5 runs (128 to 145 atoms): 31 to 68 s each on 16 vCPUs (AMD EPYC).", "HSE06-D3(BJ) single point in our DFT code, with a search for lower electronic states, 3 runs (128 to 132 atoms): 13 to 17 s each on one H200.", "ωB97M-V single point in our DFT code, with a search for lower electronic states (128 atoms): 30 s on one H100.", "ωB97M-V single point in our DFT code, with a search for lower electronic states, 3 runs (129 to 132 atoms): 30 to 36 s each on one H200.", "HSE06-D3(BJ) single point in our DFT code, with a search for lower electronic states (145 atoms): 662 s on 16 vCPUs (Intel Xeon).", "ωB97M-V single point in our DFT code, with a search for lower electronic states (145 atoms): 1,068 s on 16 vCPUs (AMD EPYC).", "search for a molecule's low forms with the learned potential OrbMol-v2, 4 runs (2 to 16 atoms): 8 to 41 s each on 8 vCPUs (AMD EPYC).", "r²SCAN+rVV10 relaxation of a molecule in our DFT code, with the learned potential OrbMol-v2 choosing the steps, 4 runs (2 to 16 atoms): 13 to 36 s each on 16 vCPUs (AMD EPYC, Intel Xeon).", "r²SCAN+rVV10 single point of a molecule in our DFT code, with a search for lower electronic states, 4 runs (2 to 16 atoms): 32 to 49 s each on 8 vCPUs (AMD EPYC).", "rev-vdW-DF2 single point of a molecule in our DFT code, with a search for lower electronic states, 4 runs (2 to 16 atoms): 18 to 98 s each on 8 vCPUs (AMD EPYC, Intel Xeon).", "RPBE single point of a molecule in our DFT code, with a search for lower electronic states, 4 runs (2 to 16 atoms): 9 to 55 s each on 8 vCPUs (AMD EPYC, Intel Xeon).", "HSE06-D3(BJ) single point of a molecule in our DFT code, with a search for lower electronic states, 3 runs (2 to 13 atoms): 17 to 30 s each on 8 vCPUs (AMD EPYC).", "ωB97M-V single point of a molecule in our DFT code, with a search for lower electronic states, 3 runs (2 to 13 atoms): 60 to 89 s each on 8 vCPUs (AMD EPYC).", "HSE06-D3(BJ) single point in our DFT code, with a search for lower electronic states (129 atoms): 26 s on one H100.", "HSE06-D3(BJ) single point of a molecule in our DFT code, with a search for lower electronic states (16 atoms): 37 s on 16 vCPUs (AMD EPYC).", "ωB97M-V single point of a molecule in our DFT code, with a search for lower electronic states (16 atoms): 165 s on 16 vCPUs (Intel Xeon).", "r²SCAN+rVV10 single point of the bulk crystal in our DFT code, with a search for lower electronic states (4 atoms): 4 s on 16 vCPUs (AMD EPYC).", "rev-vdW-DF2 single point of the bulk crystal in our DFT code, with a search for lower electronic states (4 atoms): 4 s on 16 vCPUs (AMD EPYC).", "RPBE single point of the bulk crystal in our DFT code, with a search for lower electronic states (4 atoms): 4 s on 16 vCPUs (AMD EPYC).", "HSE06-D3(BJ) single point of the bulk crystal in our DFT code, with a search for lower electronic states (4 atoms): 14 s on one H200.", "ωB97M-V single point of the bulk crystal in our DFT code, with a search for lower electronic states (4 atoms): 14 s on one H100."]}